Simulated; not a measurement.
{"title": "On bare anatase TiO₂(101), one Ti atom takes 1 hfac", "sort": "removal by an acid", "process": "A model of a step in thermal atomic layer etching. Materials and reagents are varied systematically, so this pair needn't be a known or workable etch.", "surface": "bare anatase TiO₂(101). The reacting atom is one of the top Ti atoms, chosen for its low coordination. It starts with 5 O as neighbours.", "notation": "Each energy is that of its equation's right side less the left, so it's negative where energy is released. What isn't in square brackets is a gas. hfac is hexafluoroacetylacetonate.", "series": [{"series": "On oxides, a metal atom takes 1 hfac", "what_changes": "the surface", "here": "bare anatase TiO₂(101)"}, {"series": "On bare anatase TiO₂(101), one Ti atom takes 1 of an anionic ligand", "what_changes": "the ligand", "here": "hfac"}, {"series": "On bare anatase TiO₂(101), one Ti atom takes one hfac after another", "what_changes": "their number", "here": 1}], "method": {"slab": "The slab was cut from the bulk crystal, with 4 corrugated layers, of which the lowest is held. Its back is bare and relaxed. For this record DFT relaxed all but the 48 held atoms of the slab's 192 (Ti₆₄O₁₂₈), in a periodic cell of 12.73 by 12.73 Å at 107° (1.55 nm²) that is 32.5 Å high.", "dft": "Plane-wave PAW DFT in our DFT code, with a cutoff of 570 eV (around which the plane waves fade out), the Γ point alone, Gaussian smearing of 0.02 eV and a dipole correction. Each gas is one molecule in a box, at the same cutoff. Structures were converged on r²SCAN+rVV10's own forces, to 0.03 eV/Å unless a doubt says otherwise, by our optimiser, in which a learned potential only chooses the next point. Each energy is then a single point with a search for lower electronic states, magnetic ones included. The values in HSE06-D3(BJ), rev-vdW-DF2, RPBE and ωB97M-V are such single points on r²SCAN+rVV10's structures, and not those methods' own minima or saddles. RPBE has no dispersion term, so can put a state that dispersion binds, as it does a large adsorbed molecule, far too high.", "search": "Each changed surface was searched with the potential PET-MAD-S 1.6, learned from r²SCAN without spin, with D3(BJ) added, in 432 relaxations from random starts, short hot dynamics, ligands placed anew, hops of anions and hops of protons. Only forms in which every ligand is whole and bonded to the reacting atom, and no other metal atom has moved by over 1.6 Å, were counted. Those counts include a deeper search, from new starts and with more moves of anions, for the surface with 1 hfac on its Ti atom and 1 H on its O atoms. Molecules' shapes and spins were searched with the learned potential OrbMol-v2. DFT relaxed the lowest one or few of each, and its own lowest is given. A lower form may exist."}, "known_errors": ["This sort missed our check against whether acetylacetone etches oxide powders continuously, a little or not at all, which tests only an order. Over 9 cases, the energy of an atom's whole removal from one flat face in r²SCAN+rVV10 put 7 of 20 like pairs (35%) in the measured order, where the mark was 75% and chance gives 50%. So these energies alone don't tell which oxides an acid etches. No other acid was tested. Split afterwards, 4 of 6 pairs of one valence were right, but only 3 of the other 14. The likely reason is that these energies lack the entropy of the gas that is used up, and so favour a metal that takes more ligands.", "A search with twice the effort and another seed led DFT to a form of one of the changed surfaces over 0.1 eV lower in 11 of 46 repeated cases (by up to 1.33 eV). Those repeats were made without any deeper search. On halides, slabs with 1.5 to 2.1 times the atoms changed 12 cases' energies by 0.076 eV on average (2.1% of their mean size), and by at most 0.22. VASP, on the same structures and where it found the same total moments, changed 26 cases' energies by 0.035 eV on average (1.3% of their mean size), and by at most 0.18. A finer k-mesh changed 24 cases' energies by 0.007 eV on average (0.2% of their mean size), and by at most 0.08.", "With two or more ligands on the atom, one search alone can miss a far lower form. ", "Molecules and crystals passed our check of the changes between like cases, against measured or tabulated enthalpies, which include the vibrations that these energies lack. r²SCAN+rVV10's mean errors, with their shares of the enthalpies' mean size, were 0.17 eV (5%) for 19 sublimations of halides, 0.10 eV (9%) for 13 gaseous dimers and adducts, 0.31 eV (33%) for 9 gas reactions that each exchange two to four F for Cl (half of it from InF₃ alone) and 0.33 eV (35%) for 4 reactions that form gaseous acetylacetonates. In the first two groups its values mostly lie above the enthalpies. On r²SCAN+rVV10's structures the four shares were 4, 8, 50 and 52% in HSE06-D3(BJ); 11, 10, 39 and 46% in rev-vdW-DF2; 43, 42, 41 and 53% in RPBE; 4, 5, 35 and 24% in ωB97M-V.", "Energies are electronic ones, extrapolated to no smearing, with no zero-point, thermal or entropy terms and no spin–orbit coupling. They hold for this slab and coverage, and the slab's size wasn't varied for this case.", "These are differences between minima. No barrier was calculated, nor any decomposition of the ligands, and each gas is the one written molecule, though some would condense or form larger ones."], "values": [{"quantity": "energy to take up the last ligand from its acid", "definition": "[the starting surface] + Hhfac → [the surface with 1 hfac on its Ti atom and 1 H on its O atoms]", "eV": {"r²SCAN+rVV10": -1.53, "HSE06-D3(BJ)": -1.47, "rev-vdW-DF2": -1.14, "RPBE": 0.14, "ωB97M-V": -1.52}, "agreement": "The 4 methods with dispersion agree on the sign, and span 0.39 eV, or 25% of r²SCAN+rVV10's value. RPBE, without dispersion, has the opposite sign to r²SCAN+rVV10."}], "states": {"about": "All of these are r²SCAN+rVV10's, unless a key names another method. An atom's number is its place in the cell, and a bonded neighbour is any atom within about 1.3 times the sum of the covalent radii. A slab's gap and edges are those of the whole thin slab at its k-points, surface states and underside included, so they aren't the material's own. The dipole is the whole cell's, and is positive where its positive end is on top. Numbers differ from state to state. Positions are those of the reacting atom, its ligands and their bonded neighbours, or of the atoms around a vacancy, with the vacuum along +z.", "each": [{"state": "the starting surface", "formula": "Ti₆₄O₁₂₈", "bonded_neighbours_Å": {"Ti181": "O149 1.77, O189 1.82, O173 1.97, O175 1.97, O164 2.03"}, "bonds_that_tie_it_to_the_surface_Å": {"Ti181": [1.77, 1.82, 1.97, 1.97, 2.03]}, "bader_charges_e": {"Ti181": 2.29}, "gap_eV": {"r²SCAN+rVV10": 2.84, "HSE06-D3(BJ)": 3.98}, "band_edges_from_the_vacuum_eV": {"r²SCAN+rVV10": {"highest_filled": -7.83, "lowest_empty": -4.99}, "HSE06-D3(BJ)": {"highest_filled": -8.55, "lowest_empty": -4.58}}, "dipole_e_Å": 0.01, "positions_Å": "O149 4.03 8.75 16.42; O164 6.37 7.03 17.39; O173 4.08 6.37 18.14; O175 6.32 9.41 18.14; Ti181 4.79 8.19 17.92; O189 3.51 9.14 18.80"}, {"state": "the surface with 1 hfac on its Ti atom and 1 H on its O atoms", "formula": "Ti₆₄C₅H₂O₁₃₀F₆", "other_starts_relaxed_by_dft_lie_higher_by_eV": [0.01, 0.04, 0.32], "bonded_neighbours_Å": {"Ti181": "O149 1.88, O164 1.91, O175 1.91, O173 1.99, O189 2.00, O205 2.03", "H207": "O189 0.96"}, "bonds_that_tie_it_to_the_surface_Å": {"Ti181": [1.88, 1.91, 1.91, 1.99, 2.0]}, "ligands'_bonds_to_metal_atoms_Å": ["hfac: O193–Ti183 2.05, O205–Ti181 2.03"], "rise_from_its_starting_place_Å": 0.11, "bader_charges_e": {"Ti181": 2.39, "O193": -1.23, "O205": -1.24, "sum over the ligands": -0.72}, "gap_eV": {"r²SCAN+rVV10": 2.28, "HSE06-D3(BJ)": 3.14}, "band_edges_from_the_vacuum_eV": {"r²SCAN+rVV10": {"highest_filled": -7.19, "lowest_empty": -4.91}, "HSE06-D3(BJ)": {"highest_filled": -7.66, "lowest_empty": -4.52}}, "dipole_e_Å": 0.06, "positions_Å": "O149 3.90 8.74 16.54; O164 6.30 7.06 17.36; O173 4.03 6.36 18.11; O175 6.22 9.49 17.76; Ti181 4.88 8.16 18.03; Ti183 7.00 11.25 18.11; O189 3.41 9.21 18.88; O193 7.44 10.45 19.95; C194 7.83 9.80 20.93; C195 9.03 10.39 21.70; F196 10.10 9.59 21.56; F197 9.34 11.60 21.26; F198 8.76 10.48 23.02; C199 7.33 8.60 21.44; C200 6.30 7.83 20.92; C201 6.00 6.51 21.69; F202 4.95 5.88 21.18; F203 5.76 6.76 22.98; F204 7.06 5.69 21.63; O205 5.55 8.06 19.94; H206 7.82 8.21 22.33; H207 3.37 9.48 19.80"}, {"state": "Hhfac", "formula": "C₅H₂O₂F₆", "bonded_neighbours_Å": {"H1": "O14 1.01"}, "bader_charges_e": {"H1": 0.65, "O14": -1.16}}]}, "run_times": ["r²SCAN+rVV10 relaxation in our DFT code, with the learned potential PET-MAD choosing the steps, 5 runs (192 to 207 atoms): 134 to 285 s each on 16 vCPUs (AMD EPYC, Intel Xeon).", "r²SCAN+rVV10 single point in our DFT code, with a search for lower electronic states, 5 runs (192 to 207 atoms): 296 to 681 s each on 16 vCPUs (AMD EPYC, Intel Xeon).", "search for low forms with the learned potential PET-MAD and D3(BJ), 4 runs (195 to 207 atoms): 3,748 to 7,698 s each on 16 vCPUs (AMD EPYC, Intel Xeon).", "search for low forms with the learned potential PET-MAD and D3(BJ) (192 atoms): 4,160 s on 32 vCPUs (AMD EPYC).", "rev-vdW-DF2 single point in our DFT code, with a search for lower electronic states, 2 runs (192 to 207 atoms): 201 to 235 s each on 16 vCPUs (AMD EPYC).", "RPBE single point in our DFT code, with a search for lower electronic states, 2 runs (192 to 207 atoms): 111 to 160 s each on 16 vCPUs (Intel Xeon).", "HSE06-D3(BJ) single point in our DFT code, with a search for lower electronic states, 2 runs (192 to 207 atoms): 30 to 35 s each on one H200.", "ωB97M-V single point in our DFT code, with a search for lower electronic states, 2 runs (192 to 207 atoms): 55 to 72 s each on one H200.", "search for a molecule's low forms with the learned potential OrbMol-v2 (15 atoms): 82 s on 8 vCPUs (AMD EPYC).", "r²SCAN+rVV10 relaxation of a molecule in our DFT code, with the learned potential OrbMol-v2 choosing the steps (15 atoms): 27 s on 16 vCPUs (AMD EPYC).", "r²SCAN+rVV10 single point of a molecule in our DFT code, with a search for lower electronic states (15 atoms): 29 s on 16 vCPUs (AMD EPYC).", "rev-vdW-DF2 single point of a molecule in our DFT code, with a search for lower electronic states (15 atoms): 20 s on 16 vCPUs (AMD EPYC).", "RPBE single point of a molecule in our DFT code, with a search for lower electronic states (15 atoms): 13 s on 16 vCPUs (AMD EPYC).", "HSE06-D3(BJ) single point of a molecule in our DFT code, with a search for lower electronic states (15 atoms): 19 s on one H200.", "ωB97M-V single point of a molecule in our DFT code, with a search for lower electronic states (15 atoms): 22 s on one H200."]}